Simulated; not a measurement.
{"material": "amorphous SiO₂/largely crystalline HfO₂ with an oxide layer of 75% Ba and 25% Dy", "family": "dipole layers between amorphous silica and largely crystalline hafnia", "design": {"dopant": "Ba", "codopant": "Dy", "share": 25}, "added_cations_1e14_per_cm2": {"Ba": 5.44, "Dy": 1.81}, "method": "Learned potentials made this structure. NEP89 quenched the two films, and PET-MAD relaxed them, and then, with every mass set to 25 u, melted the middle of the stack at 5000 K, held it at 3200 K for 4.5 ps, cooled it to 1400 K in 9 ps and then to 100 K, and relaxed it. r²SCAN in our DFT code at 500 eV (PAW, Γ point, dipole correction) then relaxed it for up to 12 steps, towards 0.12 eV/Å. Atoms tagged 0 stayed where the potentials put them, and those tagged 2 moved as one body. The undoped stacks' and crystalline oxides' values were calculated beforehand in our DFT code, with the same PAW files. A threshold shift is the vacuum step of a blank, which is the same stack with a layer of HfO₂, less this stack's. The learned potential is poor for open 4f shells, so it melted Y in place of Dy, and only the DFT relaxation tells the two apart. There Dy is trivalent, with its 4f electrons held in the core, so their levels are left out of the gap.", "check_against_measurements": "This method missed its check: for six elements, differences between mean shifts were 0.32 V off, where 0.25 was allowed and predicting no change gives 0.44. That supports a large change's direction, and not its size. The other quantities are unchecked. No measured shift was compared for Ba. Measured with Dy alone, in other stacks: about −0.25 V from a 1 nm cap, of which an unknown share reached the interface (Van Elshocht et al., Journal of Vacuum Science and Technology B 27, 209, 2009).", "limits": "There is no silicon channel, gate metal or fixed charge, and the layer was put at the interface by hand. The potentials have no explicit long-range electrostatics. PET-MAD's energies favour large dipoles more than r²SCAN's do, so it probably exaggerates differences between layers. The slab's free faces can set its gap. The melt's height is fixed by an assumed volume for each oxide, which the added thickness mostly repeats.", "note": "This is one small glass. Its step scatters from glass to glass by 0.6 to 1.2 V, depending on the layer, so only the mean of many is a prediction. A state's shares are as our DFT code divides it among the atoms, and another division would give other shares.", "caution": "Some of these results are doubtful; see the notes after them.", "zero_of_the_shifts": "The blank only adds HfO₂ to HfO₂, which should shift nothing, yet its vacuum step lies 0.26 ± 0.05 V from that of the stack with no layer, for an unknown cause. So the zero of these shifts is unsure by about that much, and those from the blank were mostly more negative than the measured ones.", "threshold_shift_of_all_cells_V": {"mean": -1.202, "standard_error": 0.08, "cells": 128, "mean_from_the_stack_with_no_layer": -0.937}, "r2SCAN": {"vacuum_step_hafnia_less_silica_eV": -0.002, "slab_gap_eV": 3.789, "highest_filled_state_shares": {"Si": 0.0, "O": 0.95, "Hf": 0.05, "Ba": 0.0, "Dy": 0.0}, "lowest_empty_state_shares": {"Si": 0.1, "O": 0.6, "Hf": 0.05, "Ba": 0.21, "Dy": 0.04}, "threshold_shift_V": -1.603, "largest_force_left_eV_per_angstrom": 0.081, "dopants": {"Ba": {"effective_coordination_number": 5.01, "oxygen_bond_angstrom": 2.681, "share_of_its_oxygens_on_Si": 0.52, "share_of_its_oxygens_on_Hf": 0.48}, "Dy": {"effective_coordination_number": 5.63, "oxygen_bond_angstrom": 2.268, "share_of_its_oxygens_on_Si": 0.38, "share_of_its_oxygens_on_Hf": 0.69}}, "Si_O_Si_bridges": 43, "oxygens_on_one_Si": 10, "O_O_bonds": 0}, "structure_from_the_learned_potentials": {"cell_angstrom": [10.5, 10.5, 30.0], "elements": "Si Si O O Si O O Si O Si Si Si O O O O Si Si O O O O Si O O O O O Si O Si O O O O O Si O Si O Si O O O O O O O O O Si O Si Si Si Si O Si O O O O O Si Si O O O O O O Si O Hf O Hf O O O O O O O O O Hf O Hf Hf O O O O O O Hf Hf O Hf Hf O O O O O O Hf Hf O Hf Hf Hf O O Hf O Hf O O Hf O Hf O O Hf Hf O Hf O O O O O O Hf O O O O Hf O Hf O O Ba O Dy Ba O O Ba Ba O O O O Ba Dy Ba O O", "tags": "01100001000110100010110101011010010101101011100000010111000111101101010122212111112121121221121211112112222111212221222222221211222111221122111111111111111111111", "positions_angstrom": [[4.136, 7.156, 6.609], [8.092, 0.422, 12.146], [9.452, 1.821, 15.899], [8.192, 3.64, 8.928], [0.783, 10.255, 6.261], [3.46, 0.611, 9.294], [5.888, 6.121, 8.828], [4.479, 6.973, 12.166], [10.328, 5.417, 8.206], [1.398, 2.364, 6.755], [1.23, 7.497, 6.18], [6.863, 8.382, 12.972], [9.1, 9.878, 11.427], [1.045, 3.868, 6.331], [2.884, 2.726, 10.57], [9.166, 0.664, 9.126], [3.33, 0.616, 7.686], [4.938, 7.411, 9.225], [5.226, 8.063, 13.127], [4.761, 0.127, 7.147], [7.816, 4.252, 11.415], [7.426, 7.81, 14.366], [5.347, 4.935, 7.806], [3.228, 0.5, 12.009], [4.253, 4.158, 8.715], [6.849, 10.032, 12.773], [7.31, 9.97, 7.362], [1.314, 6.448, 10.176], [9.267, 8.194, 11.312], [4.71, 5.647, 6.49], [6.349, 4.326, 12.191], [0.608, 2.029, 8.136], [0.932, 1.259, 5.626], [1.114, 0.759, 10.415], [3.703, 7.352, 8.168], [3.4, 5.211, 10.927], [5.804, 9.42, 7.431], [5.322, 3.5, 11.188], [10.466, 2.161, 17.159], [8.168, 1.87, 6.981], [10.496, 1.516, 9.547], [9.794, 10.191, 6.858], [8.678, 1.123, 13.512], [7.625, 1.671, 11.152], [0.703, 1.199, 13.984], [0.265, 6.257, 5.737], [1.03, 7.616, 7.81], [5.348, 8.243, 6.363], [2.071, 10.156, 7.28], [5.714, 8.797, 8.934], [7.937, 3.423, 7.354], [9.908, 2.699, 10.559], [8.584, 0.428, 7.605], [2.717, 1.091, 10.643], [3.977, 3.864, 10.288], [1.999, 5.868, 11.527], [6.418, 3.913, 7.177], [10.377, 4.962, 6.644], [2.784, 7.264, 5.753], [4.516, 7.596, 10.718], [10.378, 7.768, 12.348], [6.564, 3.854, 13.691], [9.679, 9.728, 15.172], [0.256, 6.779, 8.975], [8.302, 3.025, 10.437], [7.694, 7.755, 11.712], [2.973, 2.084, 7.057], [9.575, 7.643, 9.757], [0.846, 8.879, 5.41], [1.198, 4.867, 12.411], [8.918, 4.305, 6.399], [9.856, 0.722, 14.67], [3.435, 0.326, 24.526], [10.055, 7.324, 23.062], [5.921, 2.074, 22.762], [8.497, 5.523, 20.459], [5.919, 5.573, 22.769], [7.322, 7.111, 20.01], [9.652, 2.158, 18.601], [7.557, 3.766, 20.019], [2.955, 0.036, 18.908], [7.526, 0.46, 20.197], [0.67, 9.072, 22.77], [1.254, 7.726, 17.677], [0.667, 5.575, 22.775], [3.34, 0.922, 16.941], [10.081, 0.538, 20.903], [2.142, 2.075, 24.154], [3.083, 7.86, 16.815], [8.683, 3.823, 24.531], [8.644, 2.079, 22.566], [4.576, 0.271, 20.928], [2.788, 2.477, 15.794], [3.397, 2.081, 22.57], [1.71, 2.088, 19.963], [10.054, 3.824, 23.059], [3.671, 1.942, 20.204], [4.536, 7.331, 20.975], [0.876, 0.215, 19.363], [8.629, 2.065, 20.465], [5.92, 9.073, 22.767], [9.926, 3.852, 20.966], [5.36, 5.506, 18.929], [3.395, 9.072, 22.573], [3.433, 3.824, 24.528], [8.641, 5.573, 22.574], [2.141, 5.573, 24.159], [0.602, 7.417, 19.534], [1.032, 0.948, 17.384], [3.636, 9.07, 20.355], [2.141, 9.072, 24.157], [8.234, 9.069, 20.1], [8.684, 0.326, 24.521], [8.682, 7.324, 24.532], [7.39, 9.072, 24.155], [9.676, 7.381, 20.98], [10.058, 0.324, 23.054], [6.242, 3.823, 24.58], [3.392, 5.573, 22.572], [7.392, 2.075, 24.151], [3.432, 7.323, 24.527], [4.808, 0.324, 23.056], [6.244, 0.326, 24.58], [0.992, 3.822, 24.586], [3.84, 5.542, 20.211], [7.39, 5.572, 24.157], [9.834, 5.783, 18.933], [2.878, 4.359, 16.539], [0.995, 0.325, 24.58], [0.992, 7.326, 24.59], [6.242, 7.324, 24.583], [2.904, 4.561, 18.495], [1.844, 6.031, 20.205], [1.645, 9.007, 20.328], [4.804, 3.824, 23.055], [8.644, 9.07, 22.572], [4.398, 3.735, 20.883], [2.876, 9.606, 15.968], [0.67, 2.076, 22.767], [4.805, 7.322, 23.056], [4.066, 7.998, 18.619], [6.11, 7.176, 18.191], [7.175, 8.928, 18.317], [5.067, 0.923, 15.978], [6.38, 3.441, 17.716], [2.489, 6.186, 15.827], [0.848, 4.11, 19.301], [4.426, 2.058, 13.805], [5.118, 7.58, 16.338], [2.887, 6.925, 12.541], [6.968, 9.943, 16.012], [1.677, 9.348, 13.337], [0.648, 3.636, 17.037], [5.562, 5.763, 12.442], [7.262, 6.107, 16.861], [9.874, 9.2, 18.953], [10.069, 3.569, 13.406], [6.0, 6.048, 15.08], [9.624, 7.385, 16.264], [4.307, 2.141, 18.35], [4.752, 4.487, 15.941]]}, "structure_after_r2SCAN": {"cell_angstrom": [10.5, 10.5, 30.0], "elements": "Si Si O O Si O O Si O Si Si Si O O O O Si Si O O O O Si O O O O O Si O Si O O O O O Si O Si O Si O O O O O O O O O Si O Si Si Si Si O Si O O O O O Si Si O O O O O O Si O Hf O Hf O O O O O O O O O Hf O Hf Hf O O O O O O Hf Hf O Hf Hf O O O O O O Hf Hf O Hf Hf Hf O O Hf O Hf O O Hf O Hf O O Hf Hf O Hf O O O O O O Hf O O O O Hf O Hf O O Ba O Dy Ba O O Ba Ba O O O O Ba Dy Ba O O", "tags": "01100001000110100010110101011010010101101011100000010111000111101101010122212111112121121221121211112112222111212221222222221211222111221122111111111111111111111", "positions_angstrom": [[4.136, 7.156, 6.609], [7.945, 0.408, 11.999], [9.076, 1.93, 15.701], [8.192, 3.64, 8.928], [0.783, 10.255, 6.261], [3.46, 0.611, 9.294], [5.888, 6.121, 8.828], [4.376, 6.964, 12.107], [10.328, 5.417, 8.206], [1.398, 2.364, 6.755], [1.23, 7.497, 6.18], [6.775, 8.328, 12.849], [9.014, 9.858, 11.37], [1.045, 3.868, 6.331], [2.845, 2.724, 10.536], [9.166, 0.664, 9.126], [3.33, 0.616, 7.686], [4.938, 7.411, 9.225], [5.13, 8.055, 13.05], [4.761, 0.127, 7.147], [7.777, 4.201, 11.426], [7.3, 7.718, 14.236], [5.347, 4.935, 7.806], [3.174, 0.523, 12.013], [4.253, 4.158, 8.715], [6.747, 9.974, 12.634], [7.31, 9.97, 7.362], [1.271, 6.427, 10.19], [9.176, 8.175, 11.238], [4.71, 5.647, 6.49], [6.299, 4.338, 12.164], [0.608, 2.029, 8.136], [0.932, 1.259, 5.626], [1.098, 0.735, 10.392], [3.703, 7.352, 8.168], [3.353, 5.198, 10.917], [5.804, 9.42, 7.431], [5.283, 3.494, 11.169], [10.069, 2.256, 16.973], [8.168, 1.87, 6.981], [10.482, 1.522, 9.552], [9.794, 10.191, 6.858], [8.44, 1.238, 13.309], [7.502, 1.621, 10.951], [0.41, 1.188, 13.91], [0.265, 6.257, 5.737], [1.03, 7.616, 7.81], [5.348, 8.243, 6.363], [2.071, 10.156, 7.28], [5.714, 8.797, 8.934], [7.937, 3.423, 7.354], [9.868, 2.672, 10.572], [8.584, 0.428, 7.605], [2.692, 1.089, 10.631], [3.944, 3.858, 10.276], [1.937, 5.82, 11.537], [6.418, 3.913, 7.177], [10.377, 4.962, 6.644], [2.784, 7.264, 5.753], [4.398, 7.616, 10.671], [10.256, 7.724, 12.291], [6.463, 3.938, 13.688], [9.209, 9.816, 15.046], [0.256, 6.779, 8.975], [8.263, 2.994, 10.42], [7.598, 7.719, 11.574], [2.973, 2.084, 7.057], [9.551, 7.654, 9.69], [0.846, 8.879, 5.41], [1.182, 4.767, 12.404], [8.918, 4.305, 6.399], [9.511, 0.778, 14.533], [3.004, 0.386, 24.31], [9.624, 7.384, 22.847], [5.49, 2.134, 22.546], [8.093, 5.592, 20.251], [5.488, 5.633, 22.554], [6.924, 7.201, 19.826], [9.238, 2.281, 18.391], [7.145, 3.839, 19.814], [2.549, 0.128, 18.711], [7.13, 0.526, 19.892], [0.239, 9.132, 22.554], [0.998, 7.78, 17.555], [0.236, 5.634, 22.56], [2.928, 1.028, 16.756], [9.634, 0.55, 20.668], [1.711, 2.135, 23.938], [2.773, 7.932, 16.628], [8.252, 3.883, 24.315], [8.213, 2.139, 22.351], [4.177, 0.349, 20.712], [2.372, 2.577, 15.595], [2.966, 2.141, 22.354], [1.272, 2.154, 19.771], [9.624, 3.884, 22.844], [3.228, 2.006, 20.019], [4.096, 7.388, 20.749], [0.481, 0.259, 19.157], [8.209, 2.136, 20.256], [5.489, 9.133, 22.551], [9.502, 3.924, 20.747], [4.942, 5.577, 18.719], [2.964, 9.132, 22.358], [3.002, 3.883, 24.313], [8.21, 5.633, 22.358], [1.71, 5.632, 23.943], [0.259, 7.462, 19.38], [0.622, 1.03, 17.188], [3.256, 9.151, 20.148], [1.71, 9.132, 23.942], [7.899, 9.151, 19.863], [8.253, 0.386, 24.305], [8.251, 7.384, 24.317], [6.959, 9.132, 23.939], [9.276, 7.469, 20.762], [9.627, 0.384, 22.838], [5.811, 3.882, 24.364], [2.961, 5.633, 22.357], [6.961, 2.135, 23.935], [3.001, 7.383, 24.312], [4.377, 0.384, 22.84], [5.814, 0.386, 24.364], [0.561, 3.882, 24.37], [3.436, 5.583, 20.027], [6.959, 5.632, 23.942], [9.453, 5.87, 18.736], [2.518, 4.453, 16.356], [0.564, 0.385, 24.365], [0.561, 7.386, 24.374], [5.811, 7.384, 24.367], [2.497, 4.681, 18.295], [1.433, 6.045, 20.049], [1.27, 9.076, 20.142], [4.373, 3.883, 22.839], [8.213, 9.13, 22.356], [3.996, 3.78, 20.675], [2.548, 9.676, 15.784], [0.239, 2.136, 22.551], [4.374, 7.382, 22.841], [3.816, 8.198, 18.383], [5.756, 7.234, 18.019], [6.95, 8.921, 18.012], [4.68, 1.075, 15.834], [5.983, 3.456, 17.521], [2.146, 6.265, 15.636], [0.437, 4.179, 19.093], [4.105, 2.341, 13.738], [4.808, 7.617, 16.117], [2.801, 6.899, 12.524], [6.477, 9.946, 15.737], [1.472, 9.414, 13.234], [0.26, 3.724, 16.818], [5.509, 5.784, 12.316], [6.905, 6.078, 16.749], [9.542, 9.237, 18.704], [9.907, 3.684, 13.511], [5.761, 6.06, 14.945], [9.2, 7.561, 16.293], [3.828, 2.278, 18.15], [4.383, 4.521, 15.699]]}, "notes_on_the_results": {"known_limit": "Where our DFT code holds a lanthanide's 4f shell in the core, it uses pslibrary's PAW files with an added f projector. That projector was set by agreement with VASP, so a repeat in VASP isn't wholly independent. "}, "run_times": ["melt and quench of 2 cells with the learned potential PET-MAD, 64 runs (161 atoms): 2,192 to 5,043 s each on 4 vCPUs (AMD EPYC, Intel Xeon).", "r²SCAN relaxation in our DFT code, 128 runs (161 atoms): 113 to 1,314 s each on 16 vCPUs (AMD EPYC, Intel Xeon).", "HSE06 single point in our DFT code, 4 runs (161 atoms): 537 to 1,134 s each on 16 vCPUs (AMD EPYC, Intel Xeon)."]}